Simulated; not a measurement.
{"formula": "BaAg2SnSe3S", "space_group": "P1", "property": "large polarons", "method": {"name": "r²SCAN+rVV10, by Fröhlich's model and Feynman's solution of it, from the band masses, the Born charges and the vibrations at Γ, with the response to a field in r²SCAN", "program": "dft", "known_error": "In our tests on six simple semiconductors and halides, the electrons' coupling lay within 20% of the value that follows from measurements in five (listed by Devreese, arXiv:cond-mat/0004497) and was half of it in CuCl (whose measured phonon we took from memory), and holes, edges of d or f bands and compounds of Pb, Bi or Po weren't tested."}, "notes": ["Spin–orbit coupling is left out. Where an edge is made of the levels of Sn or Se, other than s levels, it can change that carrier's mass severalfold, and the other values change with the mass.", "Masses are in electron masses, at the polar phonons' energy from each band edge, and α is the Fröhlich coupling. The model leaves out short-range forces, which can trap a carrier whatever its α.", "Here k is in the reciprocal vectors of the cell that is given.", "The remaining notes are on the crystal's structure and ground state.", "r²SCAN+rVV10 puts Cu's and Ag's filled d levels too high, so such a compound's gap is typically 0.6 to 1.1 eV too narrow, and can close."], "caution": "Some of these results are doubtful; see the notes after them.", "values": {"electron_frohlich_coupling": 0.99, "electron_polaron_binding_meV": 18, "electron_polaron_mass_m_e": 0.32, "hole_frohlich_coupling": 1.18, "hole_polaron_binding_meV": 21, "hole_polaron_mass_m_e": 0.48, "mean_longitudinal_polar_phonon_meV": 17}, "structure": {"cell": {"a": 6.548, "b": 6.554, "c": 6.588, "alpha": 114.93, "beta": 111.56, "gamma": 101.66}, "sites": [["Ag", "1a", 0, 0, 0], ["Ag", "1a", 0.3433, 0.345, 0.9649], ["Ba", "1a", 0.679, 0.1716, 0.4743], ["Sn", "1a", 0.172, 0.6846, 0.4747], ["Se", "1a", 0.2008, 0.7072, 0.8784], ["Se", "1a", 0.5437, 0.6413, 0.4636], ["Se", "1a", 0.8009, 0.3023, 0.0711], ["S", "1a", 0.156, 0.0539, 0.4882]], "relaxed_in": "r²SCAN+rVV10", "starting_structure": "a calculated one from the Open Quantum Materials Database"}, "ground_state": {"method": "r²SCAN+rVV10", "program": "dft", "energy_above_hull_meV_per_atom": 4, "magnetic_order": "none"}, "notes_on_the_results": {"notes": ["ε∞ is 6.91 and ε₀ is 12.5, and 1/ε∞ − 1/ε₀, as a mean over directions, is 0.0646. The longitudinal polar modes that screen most lie between 8 and 31 meV. One mean stands for them only roughly.", "Electrons, at Γ: the conductivity mass is 0.27, and α uses ⟨√m⟩² = 0.27. Summed over the polar modes, α is 0.99, and with a mean phonon of 17 meV the length √(ħ/2mω) is 28.2 Å. The polaron is bound by 17.5 meV, and its mass is 0.32.", "Holes, at the zone-boundary point k = (0.5, 0.5, −0.5): the conductivity mass is 0.38, and α uses ⟨√m⟩² = 0.40. Summed over the polar modes, α is 1.18, and with a mean phonon of 18 meV the length √(ħ/2mω) is 23.4 Å. The polaron is bound by 21.0 meV, and its mass is 0.48.", "With so narrow a calculated gap, ε∞ and a light band's mass can be far off, and the polarons' values with them."]}, "run_times": {"this_property": ["r²SCAN+rVV10 finite-difference Γ-point phonons with their ground state (8 atoms, 6×6×6 k-mesh): 6.7 min on 16 vCPUs (AMD EPYC).", "r²SCAN DFPT permittivity and Born charges with their ground state (8 atoms, 6×6×6 k-mesh, further k-points of its own for the field's response): 2.2 min on 16 vCPUs (AMD EPYC).", "r²SCAN+rVV10 single point with band energies, 2 runs (8 atoms, 5×5×5 k-mesh, bands at 189 k-points): 14 to 16 s each on 16 vCPUs (AMD EPYC).", "Together these used 2.5 vCPU-hours."]}}